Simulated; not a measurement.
{"formula": "Cs6InS4", "space_group": "P6_3mc", "property": "electric field gradients and quadrupole couplings", "method": {"name": "r²SCAN+rVV10", "program": "dft", "known_error": "In our tests on 74 crystals, none a known magnet or with a U, 83 quadrupole couplings lay typically 10% from the measured ones, but small ones can be far off, and in four salts with nearly degenerate d orbitals Fe's Mössbauer splittings were mostly 1.6 to 3 times too large."}, "notes": ["The gradients are for atoms at rest. Vzz is the tensor's principal value of largest size. A coupling is the size of eQVzz/h, for the isotope's tabulated quadrupole moment Q (Stone, IAEA, INDC(NDS)-0833, 2021). A site's number counts its element's sites in the structure's order.", "Spin–orbit coupling is left out, which can move the gradients at and beside In. In our tests it moved some heavy elements' by next to nothing, and Bi's in Bi₂Se₃ by over half.", "The gradients are those of the magnetic state, whose order, uneven filling of the orbitals or slight distortion can give a site a gradient or an asymmetry that the structure's symmetry forbids. Where it makes a site's atoms differ, the largest is given. An NQR line leaves out the hyperfine field of that order, which would split it.", "The remaining notes are on the crystal's structure and ground state.", "r²SCAN+rVV10 can give a metal moments that are too large, or that the real one lacks, and can choose the wrong order."], "caution": "The crystal's structure or ground state is in some doubt; see the notes after the results.", "structure": {"cell": {"a": 10.909, "c": 8.237}, "sites": [["Cs", "6c", 0.1362, 0.8638, 0], ["Cs", "6c", 0.47, 0.53, 0.3037], ["In", "2b", "1/3", "2/3", 0.6986], ["S", "2b", "1/3", "2/3", 0.0036], ["S", "6c", 0.2077, 0.7923, 0.603]], "relaxed_in": "r²SCAN+rVV10", "starting_structure": "a calculated one from the Alexandria database"}, "values": {"sites": {"Cs1": {"Vzz_1e21_V_per_m2": 6.47, "asymmetry": 0.58, "isotope": "133Cs", "quadrupole_coupling_size_MHz": 0.536, "highest_NQR_line_MHz": 0.111}, "Cs2": {"Vzz_1e21_V_per_m2": -9.32, "asymmetry": 0.0, "isotope": "133Cs", "quadrupole_coupling_size_MHz": 0.773, "highest_NQR_line_MHz": 0.166}, "In": {"Vzz_1e21_V_per_m2": 1.1, "asymmetry": 0.0, "Vzz_axis": "along c (towards a neighbouring S)", "isotope": "115In", "quadrupole_coupling_size_MHz": 20.6, "highest_NQR_line_MHz": 3.43}, "S1": {"Vzz_1e21_V_per_m2": 8.29, "asymmetry": 0.0, "isotope": "33S", "quadrupole_coupling_size_MHz": 13.9, "highest_NQR_line_MHz": 6.96}, "S2": {"Vzz_1e21_V_per_m2": 9.64, "asymmetry": 0.02, "isotope": "33S", "quadrupole_coupling_size_MHz": 16.2, "highest_NQR_line_MHz": 8.09}}}, "ground_state": {"method": "r²SCAN+rVV10", "program": "dft", "energy_above_hull_meV_per_atom": 34, "magnetic_order": "ferromagnetic", "kind_of_order_is_decided_in_this_method": false}, "notes_on_the_results": {"notes": ["By Löwdin's projections, In's p orbital along the axis of Vzz holds 0.54 electrons, and the two across it 0.54 each on average. These counts move charge from anions to cations, so they compare only between sites with like neighbours, and to about 0.03 electron. In our tests an imbalance of under 0.2 electron followed the gradient poorly.", "At Cs1, Cs2, S1 and S2, a coarser mesh of k-points may change the gradient by up to a quarter, or by 0.04 × 10²¹ V/m² where it is small.", "The remaining notes are on the crystal's structure and ground state.", "The magnetic order is undecided, since a rougher run with opposed spins, which are slight within the atomic spheres, ended near or below parallel spins and wasn't followed up.", "The ground state's Fermi level lies about 1.0 eV above a gap of about 2.1 eV, with 2 electrons between them for every 22 atoms."]}, "run_times": {"this_property": ["r²SCAN+rVV10 single point with electric field gradients, 2 runs (22 atoms, spin-polarised): 3.0 min (150 k-points) and 3.5 min (288 k-points) on 16 vCPUs (Intel Xeon).", "r²SCAN+rVV10 single point (22 atoms, 150 k-points, spin-polarised): 2.5 min on 16 vCPUs (Intel Xeon).", "Together these used 2.4 vCPU-hours."]}}